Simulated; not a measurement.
{"formula": "MgAgInGa", "space_group": "R3m", "property": "electric field gradients and quadrupole couplings", "method": {"name": "r²SCAN", "program": "dft", "known_error": "In our tests on 74 crystals, 83 quadrupole couplings of various elements lay typically 10% from the measured ones, and within 25% four times in five, though small ones can be far off."}, "notes": ["The gradients are for atoms at rest. Vzz is the tensor's principal value of largest size. A coupling is the size of eQVzz/h, for the isotope's tabulated quadrupole moment Q (Stone, IAEA, INDC(NDS)-0833, 2021).", "Spin–orbit coupling is left out, which can move the gradients at and beside In. In our tests it moved some heavy elements' by next to nothing, and Bi's in Bi₂Se₃ by over half."], "caution": "Some of these results are doubtful; see the notes after them.", "values": {"sites": {"Mg": {"Vzz_1e21_V_per_m2": -0.43, "asymmetry": 0.01, "isotope": "25Mg", "quadrupole_coupling_size_MHz": 2.07, "highest_NQR_line_MHz": 0.622}, "Ag": {"Vzz_1e21_V_per_m2": 2.9, "asymmetry": 0.01}, "In": {"Vzz_1e21_V_per_m2": -2.5, "asymmetry": 0.02, "isotope": "115In", "quadrupole_coupling_size_MHz": 46.7, "highest_NQR_line_MHz": 7.78}, "Ga": {"Vzz_1e21_V_per_m2": 1.58, "asymmetry": 0.01, "Vzz_axis": "along c (towards a neighbouring Mg)", "isotope": "69Ga", "quadrupole_coupling_size_MHz": 6.52, "highest_NQR_line_MHz": 3.26}}}, "structure": {"cell": {"a": 4.499, "c": 14.304}, "sites": [["Mg", "3a", 0, 0, 0], ["Ag", "3a", 0, 0, 0.4136], ["In", "3a", 0, 0, 0.2143], ["Ga", "3a", 0, 0, 0.7951]], "relaxed_in": "r²SCAN", "starting_structure": "a calculated one from the Alexandria database"}, "ground_state": {"method": "r²SCAN", "program": "dft", "energy_above_hull_meV_per_atom": 53, "magnetic_order": "none"}, "notes_on_the_results": {"notes": ["By Löwdin's projections, Ga's p orbital along the axis of Vzz holds 0.99 electrons, and the two across it 0.92 each on average. These counts move charge from anions to cations, so they compare only between sites with like neighbours, and to about 0.03 electron. In our tests an imbalance of under 0.2 electron followed the gradient poorly.", "At Mg, Ag and In, a coarser mesh of k-points may change the gradient by up to a quarter, or by 0.04 × 10²¹ V/m² where it is small.", "The remaining notes are on the crystal's structure and ground state.", "The crystal's relaxation began in space group Cm with 4 atoms in the primitive cell, and ended within 0.03 Å of the higher symmetry of space group R3m."]}, "run_times": {"this_property": ["r²SCAN single point with electric field gradients, 2 runs (4 atoms): 31 s (4,860 k-points) and 68 s (12,288 k-points) on 16 vCPUs (AMD EPYC).", "r²SCAN single point (4 atoms, 2,560 k-points): 17 s on 16 vCPUs (AMD EPYC).", "Together these used 31 vCPU-minutes."]}}